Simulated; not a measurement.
{"formula": "Ag2Sc2HfS6", "space_group": "P-31m", "property": "lattice thermal conductivity", "of": {"temperature_K": 600}, "method": {"name": "the phonons' Boltzmann equation with three-phonon, four-phonon and isotope scattering, and wave-like tunnelling between branches, on forces from r²SCAN", "program": "The DFT code, phono3py 4.13 and FourPhonon 1.3, with our own scripts for the force constants", "known_error": "In our tests near 300 K, some in PBEsol, crystals that were too anharmonic for this method or had imaginary modes came out at 0.3 to 4 times the measured value."}, "notes": ["The crystal is taken as perfectly ordered, and any mixing of its elements on one kind of site, as in a solid solution, would usually lower the conductivity, and greatly if their masses differ widely.", "Wavevectors q are in the reciprocal axes of the conventional cell.", "The values leave out spin–orbit coupling.", "The remaining notes are on the crystal's structure and ground state.", "r²SCAN puts Cu's and Ag's filled d levels too high, so such a compound's gap is typically 0.6 to 1.1 eV too narrow, and can close."], "caution": "Some of these results are doubtful; see the notes after them.", "values": {"conductivity_W_per_m_K": null}, "structure": {"cell": {"a": 6.383, "c": 6.392}, "sites": [["Ag", "2c", "1/3", "2/3", 0], ["Sc", "2d", "1/3", "2/3", 0.5], ["Hf", "1b", 0, 0, 0.5], ["S", "6k", 0.3284, 0, 0.2735]], "relaxed_in": "r²SCAN", "starting_structure": "a calculated one from the Alexandria database"}, "ground_state": {"method": "r²SCAN", "program": "dft", "energy_above_hull_meV_per_atom": 20, "magnetic_order": "none"}, "notes_on_the_results": {"notes": ["The conductivity isn't settled, since at 600 K the calculated widths of its phonons are on average 20.9% of their frequencies, counting none as over 100%, and we trust this perturbation theory only up to 8%. Without four-phonon scattering, whose calculated rates are unsure once they are so high, the mean width would be 9.3%. The fitted force constants give no imaginary phonon.", "The solution itself came to 0.49 W/(m K), as a mean over directions. That and the figures below may be far off, and count as no values. In our tests, crystals that were too anharmonic mostly came out at 0.4 to 0.9 times their measured conductivities, but CuI at 4 times. The force constants were fitted to the forces in 92 randomly displaced supercells, with Born charges found by perturbation theory with r²SCAN.", "By direction, the solution came to 0.58 W/(m K) in the plane of a and b, and 0.31 along c.", "The heat capacity is 1.98 MJ/(m³ K). In displacements as large as classical thermal motion's, the cubic forces are 28% of the harmonic ones. The strongest bonds set that figure, which says little of a loosely held atom. Over all the modes, most of which carry little heat, the phonons' widths are on average 20.9% of their frequencies, and would be 9.3% without four-phonon scattering. Four-phonon collisions make 42% of the scattering of those that carry the heat.", "Half of the heat is carried by phonons below 149 cm⁻¹, and nine tenths below 301, in a spectrum that reaches 370. Half is carried by free paths of over 0.47 nm, in modes that hold 6.0% of the heat capacity. Half is carried by phonons that are faster than 1.7 km/s, and half by those that live longer than 0.30 ps. These medians follow whichever modes still carry the heat, so more scattering can raise them.", "By frequency, in steps of 50 cm⁻¹ from zero, the shares of the heat are 23, 19, 8, 15, 10, 14 and 9%, with 1% above 350. By branch, counted from the lowest at each wavevector, the first 6 carry 6, 8, 7, 1, 5 and 5%, and the other 27 together 67%.", "These are the 8 modes with the largest shares of the heat on this mesh of 729 wavevectors, each with its number of equivalent wavevectors, its frequency, speed and lifetime, and their joint share: branch 2 at q = (1/9, 0, 0), ×6, 19 cm⁻¹, 2.3 km/s, 4.3 ps, 3.9%; branch 3 at q = (0, 0, 1/9), ×2, 25 cm⁻¹, 4.2 km/s, 3.3 ps, 3.0%; branch 2 at q = (1/9, 0, 1/9), ×12, 22 cm⁻¹, 2.2 km/s, 1.5 ps, 2.3%; branch 1 at q = (1/9, 0, 1/9), ×12, 20 cm⁻¹, 2.2 km/s, 1.5 ps, 2.0%; branch 27 at q = (1/9, 0, 1/9), ×12, 281 cm⁻¹, 5.9 km/s, 0.28 ps, 2.0%; branch 3 at q = (1/9, 0, 0), ×6, 31 cm⁻¹, 3.0 km/s, 0.91 ps, 1.4%; branch 3 at q = (1/9, 0, 1/9), ×12, 34 cm⁻¹, 2.6 km/s, 0.66 ps, 1.3%; branch 21 at q = (1/9, 0, 2/9), ×12, 250 cm⁻¹, 5.0 km/s, 0.18 ps, 0.9%. The modes nearest Γ also stand for the longer waves that the mesh misses, so their shares, and those of the lowest frequencies, depend on the mesh. The four-phonon rates are sampled at random, so the lifetime and share of a mode that is scattered mostly that way can be far off.", "It would be 33% higher without four-phonon scattering, the same with one isotope of each element, and the same by relaxation times, which treat every collision as resisting the flow. Tunnelling between modes gives 67% of it, or 0.33 W/(m K), which is left out of the shares of the heat above. In grains of 100 nm, whose walls scatter every phonon, it is 0.49 W/(m K), or 100% as much. That includes 0.33 W/(m K) of tunnelling, which was calculated again with the walls' scattering added to the modes' widths. Of the heat in those grains, tunnelling aside, half is carried below 150 cm⁻¹ and nine tenths below 301, and the lowest three branches carry 20%. With tunnelling, the conductivity within such a grain is 0.58 W/(m K) along a, 0.58 along b and 0.31 along c. Tunnelling isn't calculated again for the mean values without four-phonon scattering and with one isotope of each element, but is held at 0.33 W/(m K).", "By the fitted force constants, the lowest optical mode at Γ is 43 cm⁻¹, moving the atoms mostly perpendicular to c, with 68% of its kinetic energy on Ag, 12% on S and 11% on Hf; and the lowest mode of the waves that double the cell, at A, is 24 cm⁻¹, moving the atoms mostly perpendicular to c, with 38% of its kinetic energy on Hf, 31% on S, 17% on Sc and 15% on Ag. Under 40 cm⁻¹ the fit can be off by tens of cm⁻¹, and can hide a weak instability. A mode can be low because its atoms are heavy, so these shares needn't show which atom is held most loosely.", "At 600 K its phonons are strongly damped. Heat then also shifts their frequencies, which is left out, and can change the value by a third or more.", "A separate calculation of its harmonic spectrum, by frozen waves, found no imaginary mode at its own wavevectors.", "The remaining notes are on the crystal's structure and ground state.", "The crystal's relaxation began in space group C2/m with 11 atoms in the primitive cell, and ended within 0.03 Å of the higher symmetry of space group P-31m."]}, "run_times": {"this_property": ["Drawing of randomly displaced supercells: 1 s on 4 vCPUs (AMD EPYC).", "r²SCAN single point, 66 runs: from 10 s (55 atoms, 2×2×2 k-mesh) to 21 s (55 atoms, 12 k-points) on 16 vCPUs, summing to 16 min.", "r²SCAN single point, 30 runs: from 21 s (33 atoms, 2×2×2 k-mesh) to 33 s (33 atoms, 12 k-points) on 4 vCPUs, summing to 13 min.", "r²SCAN DFPT permittivity and Born charges with their ground state (11 atoms, 72 k-points, 7×7×7 k-mesh for the density and further k-points of its own for the field's response): 95 s on 16 vCPUs (AMD EPYC).", "phono3py and FourPhonon, phonon Boltzmann transport with three-phonon scattering and randomly sampled four-phonon processes, after a fit of force constants to given forces (11 atoms, 729 three-phonon q-points): 4.2 min on 16 vCPUs (AMD EPYC).", "Together these used 6.6 vCPU-hours."]}}